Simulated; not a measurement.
{"formula": "Cr2RuC", "space_group": "R3m", "property": "electric field gradients and quadrupole couplings", "method": {"name": "r²SCAN", "program": "dft", "known_error": "In our tests on 74 crystals, none a known magnet or with a U, 83 quadrupole couplings lay typically 10% from the measured ones, but small ones can be far off, and in four salts with nearly degenerate d orbitals Fe's Mössbauer splittings were mostly 1.6 to 3 times too large."}, "notes": ["The gradients are for atoms at rest. Vzz is the tensor's principal value of largest size. A coupling is the size of eQVzz/h, for the isotope's tabulated quadrupole moment Q (Stone, IAEA, INDC(NDS)-0833, 2021). A site's number counts its element's sites in the structure's order.", "The gradients are those of the magnetic state, whose order, uneven filling of the orbitals or slight distortion can give a site a gradient or an asymmetry that the structure's symmetry forbids. Where it makes a site's atoms differ, the largest is given. An NQR line leaves out the hyperfine field of that order, which would split it.", "The remaining notes are on the crystal's structure and ground state.", "r²SCAN puts the magnetic metals Cr, Fe and Co too low in energy beside many of their compounds, so one that has been made can seem unstable, most of all where that element is among its competing phases.", "r²SCAN can give a metal moments that are too large, or that the real one lacks, and can choose the wrong order."], "caution": "Some of these results are doubtful; see the notes after them.", "structure": {"cell": {"a": 2.782, "c": 19.197}, "sites": [["Cr", "3a", 0, 0, 0], ["Cr", "3a", 0, 0, 0.2164], ["Ru", "3a", 0, 0, 0.4411], ["C", "3a", 0, 0, 0.6064]], "relaxed_in": "r²SCAN", "starting_structure": "a calculated one from the Alexandria database"}, "values": {"sites": {"Cr1": {"Vzz_1e21_V_per_m2": -1.18, "asymmetry": 0.21, "Vzz_axis": "at 70° to its shortest bond (to C)", "isotope": "53Cr", "quadrupole_coupling_size_MHz": 4.3, "highest_NQR_line_MHz": 2.16}, "Cr2": {"Vzz_1e21_V_per_m2": -1.49, "asymmetry": 0.17, "Vzz_axis": "along c", "isotope": "53Cr", "quadrupole_coupling_size_MHz": 5.41, "highest_NQR_line_MHz": 2.72}, "Ru": {"Vzz_1e21_V_per_m2": -3.36, "asymmetry": 0.08, "isotope": "101Ru", "quadrupole_coupling_size_MHz": 37.4, "highest_NQR_line_MHz": 11.2}, "C": {"Vzz_1e21_V_per_m2": 0.44, "asymmetry": 0.23}}}, "ground_state": {"method": "r²SCAN", "program": "dft", "energy_above_hull_meV_per_atom": 70, "magnetic_order": "antiferromagnetic"}, "notes_on_the_results": {"notes": ["By Löwdin's projections, Cr1's d orbitals hold 5.04 electrons, and dxy + dx²−y² − (dxz + dyz)/2 − dz² is −0.03, with z along the axis of Vzz; Cr2's d orbitals hold 5.09 electrons, and dxy + dx²−y² − (dxz + dyz)/2 − dz² is −0.06, with z along the axis of Vzz. These counts move charge from anions to cations, so they compare only between sites with like neighbours, and to about 0.03 electron. A positive imbalance makes Vzz more positive, but uneven p orbitals, which aren't counted, often outweigh it.", "At Ru and C, a coarser mesh of k-points may change the gradient by up to a quarter, or by 0.04 × 10²¹ V/m² where it is small.", "The remaining notes are on the crystal's structure and ground state.", "In its magnetic order, a distortion strains the crystal by up to 0.2% and shifts atoms by up to 0.01 Å, which is averaged out in the structure that is given."]}, "run_times": {"this_property": ["r²SCAN single point with electric field gradients, 2 runs (8 atoms, spin-polarised): 1.7 min (2,080 k-points) and 3.0 min (4,320 k-points) on 16 vCPUs (AMD EPYC).", "r²SCAN single point (8 atoms, 1,050 k-points, spin-polarised): 56 s on 16 vCPUs (AMD EPYC).", "Together these used 90 vCPU-minutes."]}}